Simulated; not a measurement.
{"formula": "Li8Fe4O11", "space_group": "P1", "property": "magnetic ordering temperature, exchange couplings and magnons", "method": {"name": "r²SCAN+U (U = 2.5 eV on Fe) fit to collinear orders' energies, with a classical Monte Carlo", "program": "The DFT code and UppASD 6.0.2", "known_error": "On oxides and fluorides with a U it was mostly too low, and came within a quarter of the measured ordering temperature for 7 of 9 in our first test but only 1 of 11 in a second, where it gave 0.1 to 2 times the measured one, and it was far too high for a ferromagnetic iodide."}, "notes": ["The couplings are from the energies of collinear orders, with the relaxed crystal held. 23 runs were made, in cells of up to 46 atoms. The k-meshes have 24 to 48 points.", "The magnons are from linear spin-wave theory without anisotropy.", "The Curie–Weiss temperature is much rougher than an ordering temperature, and can have the wrong sign where couplings compete.", "A coupling's neighbours are the number of such pairs that an atom of its first site has, on average.", "With a U the couplings and magnons may still be too strong. Classical spins order too low, which can hide that in the temperature.", "An element's sites are numbered as they come in the structure.", "The remaining notes are on the crystal's structure and ground state.", "In our tests on oxides, the gap in r²SCAN with a U missed measured ones by 0.5 eV on average, and was about as often too wide as too narrow.", "r²SCAN+U can choose the wrong magnetic order, or give one to a crystal that really has none."], "caution": "Some of these results are doubtful; see the notes after them.", "values": {"neel_temperature_K": 69, "mean_field_temperature_K": 172, "curie_weiss_temperature_K": -25, "model_keeps_the_order": true, "magnon_bandwidth_meV": 28, "fastest_magnon_speed_km_per_s": 3.7, "slowest_magnon_speed_km_per_s": 1.2, "mean_spins_with_what_they_induce_μB": {"Fe1": 4.0, "Fe2": 5.0, "Fe3": 4.0, "Fe4": 5.0}, "chief_couplings": [{"pair": "Fe2–Fe3", "distance_Å": 2.83, "neighbours": 1, "spins": "parallel", "J_meV": 9.4}, {"pair": "Fe2–Fe3", "distance_Å": 3.23, "neighbours": 1, "spins": "opposed", "J_meV": -27.5}, {"pair": "Fe1–Fe2", "distance_Å": 2.85, "neighbours": 1, "spins": "parallel", "J_meV": 16.7}, {"pair": "Fe1–Fe4", "distance_Å": 2.89, "neighbours": 1, "spins": "parallel", "J_meV": 8.6}, {"pair": "Fe1–Fe4", "distance_Å": 2.89, "neighbours": 1, "spins": "opposed", "J_meV": -4.1}, {"pair": "Fe1–Fe4", "distance_Å": 5.03, "neighbours": 1, "spins": "opposed", "J_meV": -2.2}, {"pair": "Fe3–Fe4", "distance_Å": 2.93, "neighbours": 1, "spins": "opposed", "J_meV": -11.5}, {"pair": "Fe2–Fe4", "distance_Å": 4.91, "neighbours": 1, "spins": "opposed", "J_meV": -1.9}]}, "structure": {"cell": {"a": 5.025, "b": 5.068, "c": 8.807, "alpha": 74, "beta": 83.59, "gamma": 79.1}, "sites": [["Li", "1a", 0, 0, 0], ["Li", "1a", -0.0016, 0.546, 0.3997], ["Li", "1a", 0.0202, 0.2705, 0.7124], ["Li", "1a", 0.2592, 0.0151, 0.4783], ["Li", "1a", 0.4795, 0.4395, 0.5397], ["Li", "1a", 0.5016, 0.1058, 0.8756], ["Li", "1a", 0.5608, 0.7611, 0.2045], ["Li", "1a", 0.7622, 0.5365, 0.9595], ["Fe", "1a", 0.2564, 0.6896, 0.7878], ["Fe", "1a", 0.2669, 0.4096, 0.116], ["Fe", "1a", 0.7248, 0.1902, 0.2998], ["Fe", "1a", 0.7605, 0.8436, 0.6254], ["O", "1a", 0.1206, 0.6369, 0.5892], ["O", "1a", 0.1527, 0.3517, 0.9189], ["O", "1a", 0.3634, 0.753, 0.0107], ["O", "1a", 0.3688, 0.393, 0.331], ["O", "1a", 0.3806, 0.0222, 0.6798], ["O", "1a", 0.603, 0.5033, 0.7495], ["O", "1a", 0.6319, 0.1467, 0.1091], ["O", "1a", 0.6515, 0.8381, 0.4064], ["O", "1a", 0.8578, 0.2028, 0.4844], ["O", "1a", 0.8892, 0.4893, 0.1878], ["O", "1a", 0.9062, 0.8935, 0.8208]], "relaxed_in": "r²SCAN+U (U = 2.5 eV on Fe)", "starting_structure": "a calculated one from the Open Quantum Materials Database"}, "ground_state": {"method": "r²SCAN+U", "program": "dft", "energy_above_hull_meV_per_atom": 31, "magnetic_order": "antiferromagnetic"}, "notes_on_the_results": {"notes": ["They are fitted to E = −Σ J e·e over pairs of unit vectors, so a positive J favours parallel spins. There are 16 couplings, out to 5.0 Å, which take in those of longer bonds. Of the couplings, 8 are too small to tell from none, and taken as none. The fit misses the energies by 0.42 meV per spin, where those energies span 40 meV per spin. With only 8 of the couplings it misses by 0.58, so the others may be standing in for something else, and the results are rough.", "All of one atom's couplings add up to: Fe1 +31.5, Fe2 +55.5, Fe3 +48.4, Fe4 +28.2 meV. In such a sum each counts as positive where it favours this order. In the model, parallel spins lie 24 meV per spin above this order, with the structure held.", "In the model this order is stable against every small turn, so no spiral, canting or other order lies lower.", "With the same couplings, quantum spins that all had one S would have mean-field and Curie–Weiss temperatures (S + 1)/S times as large as these classical ones. But the model's moments differ in size, and if the real spins do too, no such factor holds."]}, "run_times": {"this_property": ["r²SCAN+U single point, 23 runs (spin-polarised): from 10 s (23 atoms, 48 k-points) to 53 s (46 atoms, 30 k-points) on 16 vCPUs, summing to 11 min.", "UppASD, classical Heisenberg Monte Carlo temperature scan with the model's ground state and spin waves (8 spins and 16 couplings per cell, supercells of some thousands of spins): 13 s on 16 vCPUs (Intel Xeon).", "Together these used 3.0 vCPU-hours."]}}